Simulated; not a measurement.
{"formula": "Sc3Zn7Al2", "space_group": "R-3m", "property": "Bader charges", "method": {"name": "r²SCAN, with Bader's analysis of the density", "program": "our DFT code", "known_error": "In our tests on over 100 crystals, our DFT code's and VASP's mean charges of an element differed by 0.01 e in the median, and by about 0.3 e at most, in perchlorates, where our DFT code's match a calculation with all the electrons."}, "notes": ["Sites are numbered by element in the order of the structure's list, and are given only where an element's atoms differ by 0.05 e or more.", "A Bader charge is not an oxidation state: in a salt it's usually smaller, and in an alloy it also counts how the atoms share the space.", "Our own script averages the atoms' charges, and gives any maximum of the density on a bond between two like atoms of a non-metal or metalloid to those atoms.", "Electrons between the atoms, as in an electride, count as an atom's unless the density has a maximum there."], "caution": "The crystal's structure or ground state is in some doubt; see the notes after the results.", "structure": {"cell": {"a": 5.221, "c": 24.937}, "sites": [["Sc", "3a", 0, 0, 0], ["Sc", "6c", 0, 0, 0.1425], ["Zn", "3b", 0, 0, 0.5], ["Zn", "18h", 0.1635, 0.8365, 0.2484], ["Al", "6c", 0, 0, 0.3344]], "relaxed_in": "r²SCAN", "starting_structure": "a calculated one from the Alexandria database"}, "values": {"mean_charges_e": {"Sc": 1.45, "Zn": -0.75, "Al": 0.46}, "charges_of_unlike_sites_e": {"Zn1": -0.56, "Zn2": -0.78}, "mean_basin_volumes_Å3": {"Sc": 12.7, "Zn": 18.5, "Al": 14.2}}, "ground_state": {"method": "r²SCAN", "program": "our DFT code", "energy_above_hull_meV_per_atom": 53, "magnetic_order": "antiferromagnetic", "kind_of_order_is_decided_in_this_method": false}, "notes_on_the_results": {"notes": ["The remaining notes are on the crystal's structure and ground state.", "The magnetic order is undecided, since the lowest states are too close to rank with confidence. DFT often gives a metal weak moments that the real one lacks, so this one's may not be real."]}, "run_times": {"this_property": ["Our DFT code, r²SCAN single point with Bader charges (24 atoms, 256 k-points, spin-polarised): 1.7 min on 16 vCPUs (AMD EPYC)."]}}